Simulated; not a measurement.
{"material": "amorphous Si₅₂Sr₄₀Mg₈ oxide", "family": "silicate glasses and oxynitrides", "design": {"base": "Si", "second": "Mg", "second_percent": 8, "third": "Sr", "third_percent": 40, "fourth": null, "fourth_percent": 0, "nitrogen": 0}, "nominal_atomic_percent": {"Mg": 3.17, "O": 60.32, "Si": 20.63, "Sr": 15.87}, "method": "One cell of this glass, which learned potentials quenched from the melt and DFT then relaxed. One cell's values scatter about the glass's. Springs kept the hot anions from pairing. So fast a quench leaves more disorder than a real glass has, and the composition may really crystallise or unmix. VASP then calculated the cells in r²SCAN+rVV10 at one k-point, without spin. A cell counts as relaxed if no force is over 0.15 eV/Å. A learned potential proposes how the ions follow a strain or a field, and directions in which it slides are pinned. That can leave one cell's modulus a fifth too high. The moduli are Voigt's averages, an upper bound. Neighbours are counted within 1.32 times the cation's usual distance to its three nearest anions, and their means are over the cations. The mean bond length averages each kind of bond's median. The formation energy is from the elements' crystals and molecules, whose runs had their own cutoff and k-meshes, with no correction. The electrons' responses are plain r²SCAN's. The spectrum is of independent electrons on a finer mesh, with the empty bands raised by HSE06's shift. Tauc's line is fitted where α is 30,000 to 200,000 per cm, and no gap is given where it ends well below the cells' lowest transitions. The index is at 633 nm, from ε∞ in a finite field, with that spectrum's dispersion.", "check_against_measurements": {"summary": "Against measurements on dense films and bulk glasses of oxides and oxynitrides, this method's mean error, and its root-mean-square error in a change, were: density 1% low and 5% (45 cases); Young's modulus 18% low and 21% (29 cases); index 1% high and 3% (34 cases); dielectric constant κ 3% low and 37% (76 cases); Tauc gap 13% low and 23% (31 cases, and 1 with no value). Over amorphous materials of all sorts, they were 1% high and 2% for 50 bond lengths, and 1% high and 13% for 53 coordination numbers. No formation energy or thermal conductivity was compared.", "properties": {"density": {"bar": "met", "least_change_taken_as_resolved": "12%"}, "Young's modulus": {"bar": "missed, with an error in a change of 21% (23% among films), against a bar of 11% and 64% for predicting no change", "least_change_taken_as_resolved": "26%"}, "refractive index": {"bar": "missed, with an error in a change of 4.1% among films, against a bar of 3.5% and 19% for predicting no change", "least_change_taken_as_resolved": "7%"}, "dielectric constant κ": {"bar": "missed, with an error in a change of 37% (45% among films), against a bar of 15% and 90% for predicting no change", "least_change_taken_as_resolved": "57%"}, "Tauc gap": {"bar": "missed, with an error in a change of 23%, against a bar of 9% and 39% for predicting no change", "least_change_taken_as_resolved": "26%"}, "mean bond length": {"bar": "missed, with an error in a change of 2.7% among films, against a bar of 2% and 22% for predicting no change", "least_change_taken_as_resolved": "4%"}, "mean coordination number": {"bar": "missed, with an error in a change of 13% (15% among films), against a bar of 10% and 69% for predicting no change", "least_change_taken_as_resolved": "17%"}}}, "atoms_in_the_cell": {"Mg": 3, "O": 59, "Si": 20, "Sr": 16}, "density_g_per_cm3": 3.491, "youngs_modulus_gpa": 76.949, "mean_coordination": 5.256, "mean_bond_length_angstrom": 2.175, "formation_energy_ev_per_atom": -3.185, "static_dielectric_constant": 8.612, "refractive_index": 1.63, "tauc_gap_ev": 6.162, "bulk_modulus_gpa": 58.629, "shear_modulus_gpa": 30.029, "electronic_dielectric_constant": 2.617, "hse06_gap_between_levels_at_gamma_ev": 5.375, "failures": [], "structure_from_the_learned_potential": {"cubic_cell_side_angstrom": 11.269, "positions_angstrom": {"Mg": [[3.81, 9.168, 11.182], [5.065, 6.124, 8.277], [10.33, 4.27, 0.55]], "O": [[8.437, 8.183, 7.445], [11.021, 8.575, 10.639], [10.102, 0.019, 7.453], [4.802, 1.613, 7.563], [4.826, 10.392, 10.0], [1.974, 2.595, 10.474], [7.121, 6.075, 0.476], [5.336, 6.735, 6.238], [10.134, 2.42, 1.074], [3.091, 6.33, 8.277], [7.149, 6.126, 8.494], [0.194, 1.717, 5.871], [5.493, 8.233, 0.371], [6.344, 10.889, 7.858], [4.138, 3.332, 5.658], [9.027, 8.122, 4.975], [4.969, 5.838, 10.42], [1.397, 8.336, 8.653], [8.09, 2.523, 2.913], [4.086, 0.699, 3.37], [8.799, 0.344, 1.621], [1.973, 10.171, 10.488], [7.437, 10.646, 10.205], [4.313, 1.781, 0.01], [2.899, 3.578, 1.506], [1.864, 10.554, 3.414], [7.552, 2.202, 0.3], [1.538, 11.027, 7.159], [0.681, 4.353, 8.969], [8.515, 7.941, 10.05], [9.525, 4.091, 9.973], [2.669, 2.916, 7.955], [1.124, 7.023, 6.444], [2.206, 1.031, 1.465], [3.742, 7.695, 4.314], [5.071, 4.16, 8.089], [9.673, 9.45, 2.724], [7.468, 2.041, 8.361], [2.27, 7.775, 11.201], [3.802, 10.028, 1.656], [0.409, 1.706, 8.582], [10.903, 7.151, 3.377], [7.113, 10.394, 3.15], [8.246, 7.307, 2.611], [2.138, 5.554, 3.17], [9.213, 4.311, 4.62], [6.726, 4.522, 3.897], [0.81, 4.932, 0.915], [0.717, 3.437, 3.198], [3.324, 8.505, 6.813], [9.271, 0.231, 4.293], [6.879, 1.249, 5.937], [5.351, 9.354, 5.398], [9.835, 4.627, 7.292], [8.788, 4.792, 2.012], [9.744, 6.488, 0.493], [6.241, 8.515, 8.866], [4.876, 6.265, 1.887], [10.506, 6.436, 9.201]], "Si": [[0.27, 0.747, 7.15], [7.618, 7.652, 8.712], [8.403, 6.261, 1.402], [8.678, 10.736, 3.008], [1.35, 8.735, 10.252], [4.178, 3.158, 7.244], [2.913, 2.234, 0.58], [4.496, 8.023, 5.724], [1.573, 4.371, 2.227], [3.004, 11.196, 2.448], [5.516, 6.62, 0.458], [6.412, 1.218, 7.479], [8.652, 1.972, 1.434], [2.238, 7.438, 7.52], [1.405, 2.922, 8.966], [10.334, 4.832, 8.79], [9.559, 7.993, 3.467], [9.965, 7.375, 10.406], [6.247, 10.087, 9.31], [8.193, 4.106, 3.412]], "Sr": [[0.278, 5.19, 4.964], [0.145, 1.183, 3.325], [7.87, 6.061, 6.074], [6.036, 0.2, 0.76], [7.617, 10.042, 5.818], [5.59, 8.564, 2.84], [5.725, 2.166, 4.109], [6.85, 3.999, 9.904], [9.213, 0.93, 9.783], [3.081, 0.432, 9.142], [4.354, 5.338, 4.06], [10.719, 8.779, 6.967], [1.83, 7.905, 2.637], [3.252, 10.809, 5.489], [2.588, 5.468, 10.539], [9.135, 2.309, 6.133]]}}, "structure_relaxed_by_dft": {"cubic_cell_side_angstrom": 11.234, "positions_angstrom": {"Mg": [[3.808, 9.136, 11.143], [5.071, 6.108, 8.243], [10.308, 4.256, 0.549]], "O": [[8.438, 8.181, 7.443], [10.99, 8.558, 10.624], [10.037, 0.045, 7.405], [4.751, 1.602, 7.502], [4.804, 10.363, 9.958], [1.947, 2.58, 10.462], [7.084, 6.032, 0.508], [5.345, 6.733, 6.231], [10.102, 2.398, 1.038], [3.092, 6.29, 8.243], [7.153, 6.102, 8.473], [0.219, 1.722, 5.843], [5.512, 8.23, 0.369], [6.312, 10.865, 7.811], [4.081, 3.343, 5.624], [9.022, 8.099, 4.97], [4.97, 5.847, 10.356], [1.389, 8.288, 8.637], [8.071, 2.508, 2.908], [4.073, 0.698, 3.361], [8.756, 0.329, 1.605], [1.988, 10.129, 10.465], [7.418, 10.621, 10.154], [4.296, 1.758, 11.23], [2.897, 3.541, 1.527], [1.869, 10.487, 3.43], [7.504, 2.191, 0.302], [1.505, 10.957, 7.139], [0.662, 4.346, 8.957], [8.464, 7.934, 10.054], [9.475, 4.074, 9.948], [2.654, 2.927, 7.949], [1.127, 7.012, 6.409], [2.193, 0.996, 1.463], [3.734, 7.683, 4.319], [5.068, 4.144, 8.051], [9.667, 9.41, 2.704], [7.412, 2.062, 8.32], [2.278, 7.728, 11.168], [3.81, 9.98, 1.657], [0.404, 1.692, 8.553], [10.872, 7.09, 3.355], [7.104, 10.335, 3.154], [8.213, 7.281, 2.621], [2.133, 5.509, 3.194], [9.187, 4.295, 4.616], [6.706, 4.533, 3.866], [0.826, 4.928, 0.907], [0.669, 3.414, 3.165], [3.329, 8.493, 6.825], [9.258, 0.232, 4.277], [6.843, 1.266, 5.887], [5.34, 9.356, 5.39], [9.803, 4.616, 7.261], [8.785, 4.77, 2.011], [9.717, 6.468, 0.499], [6.211, 8.488, 8.815], [4.789, 6.255, 1.846], [10.45, 6.429, 9.175]], "Si": [[0.258, 0.743, 7.119], [7.601, 7.637, 8.694], [8.38, 6.236, 1.409], [8.664, 10.689, 2.996], [1.352, 8.695, 10.231], [4.146, 3.16, 7.213], [2.897, 2.206, 0.585], [4.494, 8.021, 5.725], [1.568, 4.346, 2.226], [2.997, 11.135, 2.451], [5.498, 6.614, 0.446], [6.369, 1.227, 7.43], [8.623, 1.958, 1.424], [2.237, 7.41, 7.499], [1.386, 2.915, 8.953], [10.286, 4.826, 8.767], [9.544, 7.957, 3.459], [9.922, 7.371, 10.385], [6.224, 10.061, 9.26], [8.176, 4.091, 3.401]], "Sr": [[0.278, 5.155, 4.964], [0.159, 1.155, 3.316], [7.882, 6.041, 6.066], [6.031, 0.173, 0.758], [7.609, 10.02, 5.802], [5.568, 8.541, 2.846], [5.686, 2.191, 4.069], [6.818, 3.99, 9.887], [9.154, 0.995, 9.742], [3.062, 0.432, 9.108], [4.343, 5.341, 4.061], [10.705, 8.781, 6.922], [1.847, 7.846, 2.629], [3.272, 10.818, 5.499], [2.609, 5.429, 10.509], [9.107, 2.298, 6.094]]}}, "run_times": ["melt and quench on the learned potential PET-MAD-S 1.6 (with VASP's single points, to correct its pressure), 6 runs (98 to 103 atoms): 3,276 to 8,802 s each on 4 vCPUs (AMD EPYC, Intel Xeon).", "r²SCAN+rVV10 relaxation in VASP, 6 runs (98 to 103 atoms): 532 to 1,218 s each on 16 vCPUs (AMD EPYC, Intel Xeon).", "r²SCAN response to a field in VASP, 4 runs (98 to 103 atoms): 880 to 2,177 s each on 16 vCPUs (AMD EPYC, Intel Xeon).", "r²SCAN+rVV10 force constants in VASP, 4 runs (98 to 103 atoms): 566 to 735 s each on 16 vCPUs (AMD EPYC, Intel Xeon).", "r²SCAN+rVV10 elastic constants in VASP, 6 runs (98 to 103 atoms): 838 to 1,293 s each on 16 vCPUs (AMD EPYC, Intel Xeon).", "HSE06 levels in VASP, 4 runs (98 to 103 atoms): 217 to 267 s each on 16 vCPUs (AMD EPYC, Intel Xeon).", "r²SCAN optical spectrum in VASP, 4 runs (98 to 103 atoms): 422 to 1,523 s each on 16 vCPUs (AMD EPYC, Intel Xeon).", "r²SCAN response to a field in VASP (again, by damped steps, as the Born charges had missed their sum rule), 2 runs (101 to 103 atoms): 2,759 to 3,223 s each on 16 vCPUs (AMD EPYC)."]}